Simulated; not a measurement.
{"formula": "BiF3", "space_group": "Pnma", "property": "spin–orbit splittings at the band edges", "method": {"name": "r²SCAN with spin–orbit coupling", "program": "dft", "known_error": "In our tests on 11 semiconductors with no atom heavier than tellurium, r²SCAN's split-off energies were typically 5% under the measured ones (in Carrier and Wei, arXiv:cond-mat/0403409), while its gaps are usually too narrow, and its spin splittings have had only one test against measurement (Sakano et al., arXiv:1205.3005)."}, "notes": ["The bands, and so the gap, were made self-consistent with spin–orbit coupling, with no atom moved.", "The crystal has an inversion, which with time reversal keeps every level twofold, so no band's spins are split.", "Coordinates of k are in the reciprocal axes of the conventional cell.", "The remaining notes are on the crystal's structure and ground state.", "A crystal with this formula and space group has been made, but this one began from another, predicted structure, and needn't have the same arrangement of atoms.", "Without spin–orbit coupling, the gap in r²SCAN of a compound of Pb, Bi or Po can be far wider than the real one, as it is in PbTe and Bi₂Te₃.", "With spin–orbit coupling a gap in r²SCAN is usually too narrow, so it needn't be nearer the real one than the gap without."], "structure": {"cell": {"a": 7.277, "b": 4.09, "c": 7.132}, "sites": [["Bi", "4c", 0.2239, 0.25, 0.1049], ["F", "4c", 0.0589, 0.25, 0.3695], ["F", "4c", 0.2084, 0.25, 0.7607], ["F", "4c", 0.4058, 0.25, 0.4685]], "relaxed_in": "r²SCAN", "starting_structure": "a calculated one from the Open Quantum Materials Database"}, "values": {"r²SCAN_gap_without_the_coupling_eV": 5.9, "r²SCAN_gap_with_the_coupling_eV": 4.79, "valence_top_at": "zone-boundary point k = (0, 0.5, 0)", "conduction_bottom_at": "near k = (0.01, 0.44, 0.01)", "valence_spin_splitting_meV": 0, "valence_spin_splitting_coefficient_α_eV_Å": 0, "conduction_spin_splitting_meV": 0, "conduction_spin_splitting_coefficient_α_eV_Å": 0}, "ground_state": {"method": "r²SCAN", "program": "dft", "energy_above_hull_meV_per_atom": 21, "magnetic_order": "none"}, "notes_on_the_results": {"notes": ["Without the coupling, neither edge is a threefold level that lies clear of the other bands, so no split-off energy is given.", "The remaining notes are on the crystal's structure and ground state.", "The crystal lies 21 meV per atom above another structure of this formula, in space group Pnma too but with its atoms arranged differently."]}, "run_times": {"this_property": ["r²SCAN+SOC single point with band energies (16 atoms, 54 k-points, with a search for the band edges over many further k-points): 9 s on 16 vCPUs (AMD EPYC)."]}}